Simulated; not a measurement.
{"material": "amorphous SiO₂/largely crystalline HfO₂ with an oxide layer of Cs", "family": "dipole layers between amorphous silica and largely crystalline hafnia", "design": {"dopant": "Cs", "codopant": null, "share": 50}, "added_cations_1e14_per_cm2": {"Cs": 7.26}, "method": "Learned potentials made this structure. NEP89 quenched the two films, and PET-MAD relaxed them, and then, with every mass set to 25 u, melted the middle of the stack at 5000 K, held it at 3200 K for 4.5 ps, cooled it to 1400 K in 9 ps and then to 100 K, and relaxed it. r²SCAN at 500 eV (PAW, Γ point, dipole correction) then relaxed it for up to 12 steps, towards 0.12 eV/Å. Atoms tagged 0 stayed where the potentials put them, and those tagged 2 moved as one body. The undoped stacks' and crystalline oxides' values were calculated beforehand in the DFT code, with the same PAW files. A threshold shift is the vacuum step of a blank, which is the same stack with a layer of HfO₂, less this stack's.", "check_against_measurements": "This method missed its check: for six elements, differences between mean shifts were 0.32 V off, where 0.25 was allowed and predicting no change gives 0.44. That supports a large change's direction, and not its size. The other quantities are unchecked. No measured shift was compared for Cs.", "limits": "There is no silicon channel, gate metal or fixed charge, and the layer was put at the interface by hand. The potentials have no explicit long-range electrostatics. PET-MAD's energies favour large dipoles more than r²SCAN's do, so it probably exaggerates differences between layers. The slab's free faces can set its gap. The melt's height is fixed by an assumed volume for each oxide, which the added thickness mostly repeats.", "note": "This is one small glass. Its step scatters from glass to glass by 0.6 to 1.2 V, depending on the layer, so only the mean of many is a prediction. A state's shares are as the DFT code divides it among the atoms, and another division would give other shares.", "zero_of_the_shifts": "The blank only adds HfO₂ to HfO₂, which should shift nothing, yet its vacuum step lies 0.26 ± 0.05 V from that of the stack with no layer, for an unknown cause. So the zero of these shifts is unsure by about that much, and those from the blank were mostly more negative than the measured ones.", "threshold_shift_of_all_cells_V": {"mean": -2.41, "standard_error": 0.131, "cells": 118, "mean_from_the_stack_with_no_layer": -2.133}, "r2SCAN": {"vacuum_step_hafnia_less_silica_eV": 1.511, "slab_gap_eV": 2.405, "highest_filled_state_shares": {"O": 0.95, "Si": 0.0, "Hf": 0.05, "Cs": 0.0}, "lowest_empty_state_shares": {"O": 0.61, "Si": 0.16, "Hf": 0.0, "Cs": 0.22}, "threshold_shift_V": -2.461, "largest_force_left_eV_per_angstrom": 0.243, "dopants": {"Cs": {"effective_coordination_number": 5.34, "oxygen_bond_angstrom": 3.02, "share_of_its_oxygens_on_Si": 0.45, "share_of_its_oxygens_on_Hf": 0.58}}, "Si_O_Si_bridges": 47, "oxygens_on_one_Si": 3, "O_O_bonds": 0}, "structure_from_the_learned_potentials": {"cell_angstrom": [10.5, 10.5, 30.0], "elements": "O O O O Si O O Si O O O Si O O Si O O Si O O O O O O O O O O Si O Si O Si O O Si O Si O O O O Si O Si O O Si O O Si Si Si O O Si O O O O O Si Si O Si Si O Si Si Si O O O O O O O O O O Hf Hf Hf Hf Hf O Hf O O Hf Hf O O O O O O O O Hf O O O Hf Hf O Hf O O Hf Hf O Hf O O Hf O O O O O O Hf O O Hf Hf Hf O O Hf Hf Hf O Hf O O O O O O O O O Cs Cs O Cs Cs Cs O Cs O Cs Cs O", "tags": "010000101011000010001100101101100111011101101010101010001111111000110110212121212221211122121222221122121221111222212111122112112111222211111221111111111111", "positions_angstrom": [[1.927, 1.31, 7.4], [8.656, 7.755, 12.155], [3.949, 4.829, 5.629], [0.362, 1.265, 5.279], [1.901, 1.433, 5.767], [4.692, 8.739, 5.145], [6.931, 5.928, 12.568], [2.369, 4.428, 5.759], [0.554, 10.06, 14.429], [0.579, 6.617, 7.203], [1.131, 6.078, 11.359], [5.87, 5.38, 11.522], [9.398, 4.539, 6.98], [5.057, 4.369, 7.83], [8.849, 8.543, 5.825], [2.846, 0.21, 5.253], [0.586, 8.641, 11.608], [0.757, 1.27, 8.516], [10.086, 7.746, 5.103], [2.122, 8.178, 5.624], [9.558, 1.81, 14.028], [9.185, 5.192, 11.511], [7.41, 8.107, 5.192], [7.438, 3.297, 8.205], [5.31, 2.778, 9.825], [5.612, 6.641, 6.438], [5.037, 7.889, 9.264], [2.647, 7.722, 10.152], [5.364, 5.053, 6.399], [0.699, 3.507, 11.652], [4.639, 2.751, 11.314], [6.166, 9.104, 7.263], [8.04, 3.655, 6.728], [2.736, 0.748, 10.6], [0.099, 4.793, 9.298], [9.85, 8.826, 8.71], [9.86, 1.13, 7.712], [10.422, 0.668, 13.396], [4.999, 1.219, 11.795], [0.787, 2.069, 9.844], [2.357, 2.89, 5.205], [8.902, 9.293, 10.007], [8.56, 6.195, 12.674], [6.804, 4.389, 5.918], [1.712, 2.102, 11.246], [1.598, 4.3, 7.214], [4.302, 9.138, 11.523], [5.981, 8.136, 5.955], [9.334, 10.314, 12.418], [1.528, 5.65, 5.004], [4.193, 0.137, 10.814], [9.491, 1.085, 6.125], [6.092, 3.887, 8.951], [8.904, 10.156, 5.673], [3.611, 9.394, 7.451], [0.962, 7.053, 5.685], [5.374, 3.941, 12.151], [0.562, 9.954, 8.715], [0.054, 7.499, 9.391], [1.184, 1.189, 12.49], [6.46, 5.063, 10.031], [9.472, 8.983, 11.523], [4.178, 7.763, 10.614], [8.875, 8.168, 7.399], [4.966, 9.235, 8.342], [0.256, 5.11, 7.718], [3.071, 3.059, 11.421], [0.168, 4.829, 10.933], [3.306, 9.262, 5.851], [1.127, 7.501, 10.586], [5.018, 10.461, 9.407], [8.444, 2.309, 5.905], [2.575, 6.602, 24.934], [2.855, 2.155, 19.714], [2.571, 1.353, 24.937], [2.623, 9.656, 16.662], [6.072, 9.042, 24.992], [8.292, 2.814, 19.849], [4.32, 1.392, 22.982], [9.355, 7.859, 20.195], [9.573, 5.231, 23.462], [4.323, 2.646, 24.567], [0.824, 7.894, 24.564], [9.59, 4.527, 19.563], [7.822, 7.895, 24.564], [2.535, 0.233, 21.43], [0.594, 6.865, 20.892], [9.68, 0.343, 21.228], [7.822, 1.395, 22.982], [0.823, 2.644, 24.565], [1.011, 1.416, 20.899], [2.573, 9.043, 24.996], [4.79, 4.773, 18.794], [0.824, 4.116, 23.176], [0.819, 1.394, 22.98], [2.573, 3.794, 24.994], [9.571, 6.599, 24.934], [7.82, 6.645, 22.98], [5.854, 2.184, 20.127], [2.547, 8.982, 18.546], [6.071, 6.602, 24.934], [9.573, 3.79, 24.988], [1.561, 1.755, 16.486], [2.575, 10.481, 23.468], [0.752, 10.468, 16.378], [6.072, 1.353, 24.937], [6.072, 5.231, 23.463], [3.291, 7.214, 18.366], [9.693, 5.368, 21.349], [9.921, 9.513, 19.424], [4.271, 0.95, 20.653], [7.822, 9.368, 23.176], [6.073, 10.482, 23.467], [9.573, 9.039, 24.988], [6.073, 3.793, 24.991], [7.626, 1.166, 20.848], [4.32, 6.643, 22.977], [9.314, 0.376, 16.729], [4.073, 10.068, 19.247], [2.343, 4.29, 17.628], [0.416, 8.918, 17.746], [4.322, 4.116, 23.177], [4.322, 7.893, 24.564], [1.298, 8.676, 20.17], [6.145, 5.033, 21.369], [7.823, 2.646, 24.565], [8.592, 1.824, 17.837], [6.375, 4.15, 19.749], [4.323, 9.366, 23.178], [0.556, 3.18, 20.172], [1.414, 2.703, 18.22], [2.955, 5.452, 19.133], [9.574, 10.481, 23.465], [0.826, 9.367, 23.178], [2.573, 5.231, 23.464], [7.822, 4.118, 23.175], [8.127, 0.165, 19.156], [7.847, 5.186, 18.795], [6.061, 0.015, 21.36], [0.615, 5.832, 19.118], [9.994, 3.326, 17.758], [9.573, 1.349, 24.937], [0.822, 6.642, 22.98], [0.686, 0.724, 18.976], [2.72, 8.137, 14.07], [7.271, 0.217, 14.663], [7.101, 2.387, 16.872], [8.327, 2.103, 10.928], [4.473, 1.52, 16.984], [0.791, 3.98, 14.63], [4.64, 6.459, 11.454], [6.375, 4.908, 15.839], [2.395, 5.736, 21.059], [9.518, 6.726, 16.766], [6.276, 7.756, 20.437], [9.064, 5.944, 14.128]]}, "structure_after_r2SCAN": {"cell_angstrom": [10.5, 10.5, 30.0], "elements": "O O O O Si O O Si O O O Si O O Si O O Si O O O O O O O O O O Si O Si O Si O O Si O Si O O O O Si O Si O O Si O O Si Si Si O O Si O O O O O Si Si O Si Si O Si Si Si O O O O O O O O O O Hf Hf Hf Hf Hf O Hf O O Hf Hf O O O O O O O O Hf O O O Hf Hf O Hf O O Hf Hf O Hf O O Hf O O O O O O Hf O O Hf Hf Hf O O Hf Hf Hf O Hf O O O O O O O O O Cs Cs O Cs Cs Cs O Cs O Cs Cs O", "tags": "010000101011000010001100101101100111011101101010101010001111111000110110212121212221211122121222221122121221111222212111122112112111222211111221111111111111", "positions_angstrom": [[1.927, 1.31, 7.4], [8.537, 7.778, 11.985], [3.949, 4.829, 5.629], [0.362, 1.265, 5.279], [1.901, 1.433, 5.767], [4.692, 8.739, 5.145], [6.971, 5.873, 12.6], [2.369, 4.428, 5.759], [-0.009, 10.589, 14.723], [0.579, 6.617, 7.203], [1.127, 6.082, 11.344], [5.899, 5.361, 11.549], [9.398, 4.539, 6.98], [5.057, 4.369, 7.83], [8.849, 8.543, 5.825], [2.846, 0.21, 5.253], [0.511, 8.66, 11.641], [0.757, 1.27, 8.516], [10.086, 7.746, 5.103], [2.122, 8.178, 5.624], [9.247, 2.211, 13.557], [9.176, 5.22, 11.465], [7.41, 8.107, 5.192], [7.438, 3.297, 8.205], [5.26, 2.787, 9.802], [5.612, 6.641, 6.438], [5.0, 7.89, 9.261], [2.64, 7.771, 10.24], [5.364, 5.053, 6.399], [0.693, 3.512, 11.625], [4.615, 2.747, 11.304], [6.166, 9.104, 7.263], [8.04, 3.655, 6.728], [2.696, 0.674, 10.745], [0.101, 4.786, 9.285], [9.865, 8.842, 8.716], [9.86, 1.13, 7.712], [10.115, 0.918, 13.383], [5.009, 1.226, 11.78], [0.808, 2.01, 9.868], [2.357, 2.89, 5.205], [8.923, 9.382, 9.967], [8.582, 6.261, 12.621], [6.804, 4.389, 5.918], [1.666, 2.07, 11.32], [1.598, 4.3, 7.214], [4.361, 9.132, 11.557], [5.981, 8.136, 5.955], [9.228, 10.353, 12.419], [1.528, 5.65, 5.004], [4.186, 0.115, 10.854], [9.491, 1.085, 6.125], [6.086, 3.887, 8.962], [8.904, 10.156, 5.673], [3.611, 9.394, 7.451], [0.962, 7.053, 5.685], [5.364, 3.923, 12.142], [0.588, 9.954, 8.662], [0.076, 7.53, 9.397], [1.054, 1.207, 12.582], [6.475, 5.042, 10.043], [9.402, 9.04, 11.519], [4.191, 7.765, 10.656], [8.875, 8.168, 7.399], [4.966, 9.235, 8.342], [0.256, 5.11, 7.718], [3.047, 3.01, 11.458], [0.159, 4.84, 10.931], [3.306, 9.262, 5.851], [1.11, 7.532, 10.636], [4.968, 10.462, 9.408], [8.444, 2.309, 5.905], [1.747, 7.187, 25.303], [2.063, 2.751, 20.061], [1.743, 1.938, 25.306], [1.762, 10.168, 17.035], [5.245, 9.627, 25.362], [7.47, 3.43, 20.235], [3.492, 1.977, 23.352], [8.516, 8.468, 20.644], [8.746, 5.816, 23.832], [3.495, 3.23, 24.936], [-0.004, 8.479, 24.933], [8.775, 5.13, 19.935], [6.994, 8.48, 24.933], [1.711, 0.823, 21.783], [-0.245, 7.464, 21.289], [8.846, 0.936, 21.567], [6.994, 1.98, 23.351], [-0.004, 3.229, 24.934], [0.174, 1.984, 21.265], [1.746, 9.628, 25.365], [3.968, 5.398, 19.194], [-0.003, 4.701, 23.545], [-0.009, 1.979, 23.35], [1.746, 4.379, 25.363], [8.744, 7.184, 25.304], [6.992, 7.23, 23.349], [5.037, 2.762, 20.474], [1.721, 9.599, 18.944], [5.244, 7.186, 25.304], [8.746, 4.375, 25.357], [0.844, 2.285, 16.859], [1.748, 11.066, 23.837], [-0.086, 11.045, 16.702], [5.245, 1.937, 25.306], [5.245, 5.816, 23.833], [2.438, 7.812, 18.75], [8.878, 5.952, 21.711], [9.067, 10.074, 19.78], [3.458, 1.54, 21.046], [6.995, 9.953, 23.546], [5.245, 11.066, 23.836], [8.746, 9.624, 25.357], [5.246, 4.378, 25.36], [6.814, 1.749, 21.196], [3.493, 7.227, 23.347], [8.546, 1.323, 16.797], [3.257, 10.648, 19.618], [1.516, 4.892, 17.974], [-0.636, 9.534, 17.997], [3.495, 4.701, 23.546], [3.495, 8.478, 24.934], [0.437, 9.266, 20.488], [5.331, 5.59, 21.734], [6.996, 3.23, 24.934], [7.769, 2.501, 18.173], [5.567, 4.725, 20.125], [3.495, 9.951, 23.547], [-0.258, 3.741, 20.507], [0.642, 3.268, 18.579], [2.107, 6.047, 19.524], [8.747, 11.066, 23.834], [-0.001, 9.952, 23.547], [1.746, 5.816, 23.833], [6.995, 4.702, 23.545], [7.338, 0.813, 19.431], [7.028, 5.797, 19.155], [5.25, 0.61, 21.709], [-0.2, 6.439, 19.499], [9.213, 3.936, 18.126], [8.746, 1.934, 25.306], [-0.006, 7.227, 23.349], [-0.084, 1.251, 19.312], [2.294, 8.973, 14.374], [6.756, 1.938, 14.662], [6.285, 3.23, 17.279], [8.269, 2.067, 10.828], [3.782, 1.926, 17.355], [0.673, 4.163, 14.654], [4.679, 6.443, 11.445], [5.379, 5.956, 16.748], [1.566, 6.332, 21.429], [9.343, 6.903, 16.809], [5.471, 8.316, 20.917], [9.256, 6.173, 14.013]]}, "run_times": ["melt and quench of 2 cells with the learned potential PET-MAD, 64 runs (156 atoms): 2,062 to 5,764 s each on 4 vCPUs (AMD EPYC, Intel Xeon).", "r²SCAN relaxation, 125 runs (156 atoms): 145 to 1,074 s each on 16 vCPUs (AMD EPYC, Intel Xeon).", "HSE06 single point, 4 runs (156 atoms): 440 to 993 s each on 16 vCPUs (AMD EPYC, Intel Xeon)."]}